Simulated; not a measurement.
{"formula": "CuUF6", "space_group": "P-1", "property": "Bader charges", "method": {"name": "r²SCAN+U (U = 1 eV on uranium), with Bader's analysis of the density", "program": "our DFT code", "known_error": "In our tests on over 100 crystals, our DFT code's and VASP's mean charges of an element differed by 0.01 e in the median, and by about 0.3 e at most, in perchlorates, where our DFT code's match a calculation with all the electrons."}, "notes": ["A Bader charge is not an oxidation state: in a salt it's usually smaller, and in an alloy it also counts how the atoms share the space.", "Our own script averages the atoms' charges, and gives any maximum of the density on a bond between two like atoms of a non-metal or metalloid to those atoms.", "The values leave out spin–orbit coupling.", "The remaining notes are on the crystal's structure and ground state.", "The ground state's moments on uranium are the spins alone, without the orbital moments that spin–orbit coupling brings. The real moments on uranium, and their order, may be quite different, or they may vanish.", "r²SCAN+U can choose the wrong magnetic order, or give one to a crystal that really has none."], "caution": "The crystal's structure or ground state is in some doubt; see the notes after the results.", "structure": {"cell": {"a": 5.252, "b": 5.17, "c": 6.081, "alpha": 92.67, "beta": 118.33, "gamma": 117.42}, "sites": [["Cu", "1a", 0, 0, 0], ["U", "1g", 0, 0.5, 0.5], ["F", "2i", 0.1311, 0.3686, 0.2359], ["F", "2i", 0.1478, 0.2483, 0.7404], ["F", "2i", 0.5397, 0.9084, 0.7653]], "relaxed_in": "r²SCAN+U (U = 1 eV on uranium)", "starting_structure": "a calculated one, made by putting other elements into a structure from the Materials Project or the Crystallography Open Database and relaxing it with the learned potential PET-OMat"}, "values": {"mean_charges_e": {"Cu": 1.39, "U": 2.92, "F": -0.72}, "mean_basin_volumes_Å3": {"Cu": 9.3, "U": 17.2, "F": 15.8}}, "ground_state": {"method": "r²SCAN+U", "program": "our DFT code", "energy_above_hull_meV_per_atom": 61, "magnetic_order": "ferrimagnetic"}, "notes_on_the_results": {"notes": ["The remaining notes are on the crystal's structure and ground state.", "The crystal's relaxation moved far from the starting structure.", "The crystal has moments on Cu, which has no U, and in our tests on such compounds so narrow a gap in r²SCAN+U was typically a seventh of HSE06's."]}, "run_times": {"this_property": ["Our DFT code, r²SCAN+U single point with Bader charges (8 atoms, 336 k-points, spin-polarised): 62 s on 16 vCPUs (Intel Xeon)."]}}